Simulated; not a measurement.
{"material": "amorphous Ge₁₂Si₈Te₈₀", "nominal_atomic_percent": {"Ge": 12.0, "Si": 8.0, "Te": 80.0}, "how_its_cells_were_made": "A learned potential (a NEP) cooled 6 melts of about 100 atoms (starting temperature 1200 K) at 0.7 K/ps, under 0.3 GPa, and another, PET-MAD, annealed them. VASP, in r²SCAN+rVV10 without spin, then relaxed each glass's atoms and volume at 0 K. The melts were cooled under a load, which was chosen to bring six trial glasses near their measured densities. So fast a quench leaves more disorder than a real glass has, and the composition may really crystallise or unmix.", "cell": "Number 3 of 6. One cell's values scatter about the glass's.", "atoms_in_the_cell": {"Ge": 12, "Si": 8, "Te": 80}, "structure": {"method": "A learned potential's quench, last relaxed in r²SCAN+rVV10 by our DFT code.", "cubic_cell_side_angstrom": 15.128, "positions_angstrom": {"Ge": [[3.47, 2.59, 7.39], [6.63, 3.22, 14.79], [1.03, 14.18, 6.43], [2.47, 8.74, 5.12], [10.1, 12.95, 6.55], [0.04, 13.41, 10.4], [3.98, 0.73, 3.47], [1.69, 4.03, 10.87], [3.23, 12.0, 3.1], [3.47, 11.83, 9.59], [8.33, 9.17, 1.47], [6.7, 3.6, 9.93]], "Si": [[13.15, 1.6, 4.92], [6.45, 3.4, 3.05], [8.25, 4.63, 5.85], [7.46, 8.47, 9.59], [4.42, 8.29, 1.71], [10.93, 9.41, 4.51], [6.63, 10.88, 11.64], [12.04, 9.07, 1.06]], "Te": [[11.87, 7.58, 9.35], [11.56, 13.7, 4.58], [14.56, 3.13, 14.98], [7.83, 14.61, 0.59], [11.69, 10.44, 12.41], [4.73, 10.85, 7.55], [7.46, 11.75, 4.01], [7.51, 13.34, 6.34], [2.49, 6.58, 1.79], [10.64, 1.29, 4.47], [1.33, 6.43, 4.75], [7.98, 2.69, 7.44], [5.81, 12.79, 2.12], [1.01, 12.12, 12.47], [11.2, 3.21, 10.45], [9.76, 4.17, 13.29], [12.05, 14.3, 12.38], [4.84, 9.06, 4.1], [11.62, 7.69, 12.15], [13.11, 8.09, 4.88], [14.54, 0.22, 3.29], [5.65, 4.53, 12.67], [3.5, 13.74, 5.23], [2.78, 2.7, 4.9], [11.21, 2.08, 7.82], [8.65, 6.22, 9.82], [13.5, 12.02, 8.97], [13.75, 0.72, 7.21], [8.06, 14.68, 9.63], [6.61, 1.13, 4.08], [8.54, 3.9, 1.63], [0.02, 7.03, 13.29], [3.36, 5.97, 10.33], [6.45, 0.81, 13.56], [5.08, 0.58, 8.01], [1.56, 13.26, 1.41], [13.79, 4.02, 4.74], [13.48, 7.28, 2.21], [10.79, 10.42, 6.84], [7.26, 10.64, 14.09], [7.97, 6.24, 12.72], [8.65, 10.67, 10.12], [4.87, 1.62, 10.59], [1.07, 10.64, 3.94], [0.94, 8.73, 0.75], [2.88, 8.58, 7.7], [3.53, 14.67, 0.06], [14.21, 8.58, 8.29], [11.41, 10.97, 2.58], [3.48, 10.05, 0.17], [9.24, 6.76, 6.94], [10.08, 4.31, 4.13], [6.13, 5.3, 4.68], [12.54, 14.63, 15.07], [1.7, 10.19, 10.62], [2.2, 14.15, 9.04], [15.05, 11.72, 6.55], [0.7, 2.44, 2.25], [10.19, 7.72, 0.09], [1.19, 2.58, 8.78], [1.75, 0.36, 13.24], [8.89, 8.05, 3.89], [4.57, 3.51, 1.39], [12.33, 4.64, 7.1], [10.67, 14.11, 8.89], [8.87, 1.97, 11.47], [0.69, 6.38, 7.57], [2.57, 3.28, 13.3], [5.52, 8.64, 11.22], [14.47, 5.05, 11.26], [13.44, 10.48, 14.56], [12.19, 3.85, 0.91], [2.69, 6.34, 13.31], [14.08, 0.56, 11.08], [9.18, 12.59, 14.29], [10.67, 1.42, 0.54], [6.96, 8.48, 7.12], [4.71, 4.82, 8.05], [6.5, 7.18, 0.96], [5.06, 12.84, 11.41]]}}, "density": {"method": "The volume that VASP's r²SCAN+rVV10 gave after the learned potential's quench.", "known_error": "It was about 4% under the measured density in 32 chalcogenide glasses and films.", "g_per_cm3": 5.42}, "thermal_conductivity": {"method": "Calculated by the harmonic theory of Allen and Feldman, in r²SCAN+rVV10 without spin, by our plane-wave PAW DFT code. That relaxed the cell's atoms again at its volume, to 0.003 eV/Å, and found its force constants by perturbation theory, at 300 eV and Γ. They were interpolated to 4×4×4 wavevectors. The long-ranged forces of the Born charges are left out in this cell, where the filled and empty levels at that k-point, which may be a defect's, lie within 0.5 eV, and the levels there are smeared by 0.05 eV. A mode's diffusivity sums its couplings to the others by the heat flux, and we gave that sum's delta function a Gaussian's standard deviation of 0.27 meV, which is four spacings of the lower half of the modes. The modes have Bose–Einstein statistics, and the structure is frozen at every temperature. Anharmonicity, the long free paths of sound waves, any electrons' heat and a film's interfaces are left out.", "known_error": "It usually reads low, and it failed its check on changes. For about 35 chalcogenide glasses and films at room temperature, it gave a median of about 0.75 of the measured value, and 0.6 to 1.15 for eight in ten. Most bulk selenides read about 0.7, as did Ge₂Sb₂Te₅, the best-measured film, while one laboratory's films and two Te-rich glasses mostly read high. It followed the changes among bulk Ge–Ga–Se glasses, but among like tellurides it did worse than assuming none. Other temperatures are unchecked, and many such glasses soften or crystallise below 600 K.", "at_300_k_w_per_m_k": 0.126, "along_x_y_and_z_at_300_k_w_per_m_k": [0.123, 0.107, 0.148], "by_temperature_w_per_m_k": {"100 K": 0.12, "150 K": 0.124, "200 K": 0.125, "250 K": 0.126, "300 K": 0.126, "400 K": 0.127, "500 K": 0.127, "600 K": 0.127}}, "run_times": ["r²SCAN+rVV10 relaxation, perturbation theory and Allen–Feldman sums in our DFT code (100 atoms): 3,387 s on 16 vCPUs (AMD EPYC)."]}